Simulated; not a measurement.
{"formula": "Ag2HfTi2S6", "space_group": "P-31m", "property": "effective masses", "method": {"name": "r²SCAN without spin–orbit coupling or phonons, as the bare bands' conductivity masses, averaged over each edge's carriers at 300 K", "program": "The DFT code and BoltzTraP2 26.3.1", "known_error": "Our tests don't cover masses that fail their checks, or that are from a gap under 0.1 eV."}, "notes": ["The magnetic cell is 4 times as large as the crystal's primitive cell. That folds the bands, so the next band can be the same one, brought from another wavevector.", "The remaining notes are on the crystal's structure and ground state.", "r²SCAN can choose the wrong magnetic order, or give one to a crystal that really has none."], "caution": "Some of these results are doubtful; see the notes after them.", "values": {"electron_mass_mₑ": null, "hole_mass_mₑ": null}, "structure": {"cell": {"a": 6.17, "c": 6.483}, "sites": [["Ag", "2c", "1/3", "2/3", 0], ["Hf", "1b", 0, 0, 0.5], ["Ti", "2d", "1/3", "2/3", 0.5], ["S", "6k", 0.3358, 0, 0.2779]], "relaxed_in": "r²SCAN", "starting_structure": "a calculated one from the Alexandria database"}, "ground_state": {"method": "r²SCAN", "program": "dft", "energy_above_hull_meV_per_atom": 65, "magnetic_order": "antiferromagnetic"}, "notes_on_the_results": {"notes": ["Carrier masses, by BoltzTraP2 on the DFT code's bands in r²SCAN without spin–orbit coupling, whose gap is 0.08 eV. They are averaged over the carriers in all of a band edge's valleys at 300 K, with one relaxation time, and over magnetic domains. The figures in these notes are only a guide, and aren't given as values.", "Electrons: 0.83 mₑ in the ab plane and 2.02 along c, with a harmonic mean of 1.04. Their density-of-states mass, with all bands and valleys, is 1.92 mₑ. At the edge's own wavevector, the next band of its spin lies 0.02 eV higher. Among the states within 0.1 eV of the edge, that vertical distance falls to zero.", "Holes: 1.25 mₑ in the ab plane and 5.13 along c, with a harmonic mean of 1.67. Their density-of-states mass, with all bands and valleys, is 4.72 mₑ. At the edge's own wavevector, the next band of its spin lies 0.02 eV lower. Among the states within 0.1 eV of the edge, that vertical distance falls to zero.", "With a gap under 0.1 eV the masses are unsure, since a slight error in the levels could close it, or change a light mass greatly.", "The remaining notes are on the crystal's structure and ground state.", "In its magnetic order, a distortion strains the crystal by up to 0.6% and shifts atoms by up to 0.10 Å, which is averaged out in the structure that is given.", "The ground state's band edges weren't searched for again with spin–orbit coupling, so its gap with that may be too wide.", "Calculated moments can open a gap as narrow as this crystal's in one that is really a metal, as r²SCAN's do in TaSe₂, though a real gap may also be wider."]}, "run_times": {"this_property": ["r²SCAN single point with band energies, 9 runs (44 atoms, 128 k-points, spin-polarised): from 1.7 min (bands at 1 k-point) to 9.2 min (bands at 160 k-points) on 16 vCPUs, summing to 50 min.", "BoltzTraP2, band interpolation and Boltzmann transport (44 atoms, 20 bands, 694 irreducible k-points): 15 s on 4 vCPUs (AMD EPYC).", "Together these used 13 vCPU-hours."]}}